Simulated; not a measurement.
{"formula": "Ag2AuGa", "space_group": "P4/mmm", "property": "Bader charges", "method": {"name": "r²SCAN, with Bader's analysis of the density", "program": "our DFT code", "known_error": "In our tests on over 100 crystals, our DFT code's and VASP's mean charges of an element differed by 0.01 e in the median, and by about 0.3 e at most, in perchlorates, where our DFT code's match a calculation with all the electrons."}, "notes": ["A Bader charge is not an oxidation state: in a salt it's usually smaller, and in an alloy it also counts how the atoms share the space.", "Our own script averages the atoms' charges, and gives any maximum of the density on a bond between two like atoms of a non-metal or metalloid to those atoms.", "Electrons between the atoms, as in an electride, count as an atom's unless the density has a maximum there.", "The values leave out spin–orbit coupling."], "values": {"mean_charges_e": {"Ag": 0.05, "Au": -0.55, "Ga": 0.45}, "mean_basin_volumes_Å3": {"Ag": 16.5, "Au": 20.5, "Ga": 14.5}}, "structure": {"cell": {"a": 3.975, "c": 4.302}, "sites": [["Ag", "2e", 0, 0.5, 0.5], ["Au", "1a", 0, 0, 0], ["Ga", "1c", 0.5, 0.5, 0]], "relaxed_in": "r²SCAN", "starting_structure": "a calculated one from the Alexandria database"}, "ground_state": {"method": "r²SCAN", "program": "our DFT code", "energy_above_hull_meV_per_atom": 73, "magnetic_order": "none"}, "run_times": {"this_property": ["Our DFT code, r²SCAN single point with Bader charges (4 atoms, 3,136 k-points): 24 s on 4 vCPUs (Intel Xeon)."]}}